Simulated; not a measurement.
{"formula": "K2NpGeTe4", "space_group": "P2/m", "property": "Bader charges", "method": {"name": "r²SCAN+rVV10, with Bader's analysis of the density", "program": "our DFT code", "known_error": "In our tests on over 100 crystals, our DFT code's and VASP's mean charges of an element differed by 0.01 e in the median, and by about 0.3 e at most, in perchlorates, where our DFT code's match a calculation with all the electrons."}, "notes": ["Sites are numbered by element in the order of the structure's list, and are given only where an element's atoms differ by 0.05 e or more.", "A Bader charge is not an oxidation state: in a salt it's usually smaller, and in an alloy it also counts how the atoms share the space.", "Our own script averages the atoms' charges, and gives any maximum of the density on a bond between two like atoms of a non-metal or metalloid to those atoms.", "The values leave out spin–orbit coupling.", "The remaining notes are on the crystal's structure and ground state.", "A partly filled 5f shell has several states in r²SCAN, and a calculation can end in one that is up to 0.1 eV per atom above the lowest, with another gap and another ranking of the magnetic orders.", "The ground state's moments on neptunium are the spins alone, without the orbital moments that spin–orbit coupling brings. The real moments on neptunium, and their order, may be quite different, or they may vanish.", "With moments on an open 5f shell, the gap in r²SCAN+rVV10 was typically one to two thirds of HSE06's in our tests, both without spin–orbit coupling, which may narrow them.", "r²SCAN+rVV10 can choose the wrong magnetic order, or give one to a crystal that really has none."], "structure": {"cell": {"a": 7.748, "b": 4.462, "c": 8.363, "beta": 107.4}, "sites": [["K", "1a", 0, 0, 0], ["K", "1e", 0.5, 0.5, 0], ["Np", "1f", 0, 0.5, 0.5], ["Ge", "1g", 0.5, 0, 0.5], ["Te", "2m", 0.2397, 0, 0.7065], ["Te", "2n", 0.2655, 0.5, 0.2995]], "relaxed_in": "r²SCAN+rVV10", "starting_structure": "a calculated one from the Alexandria database"}, "values": {"mean_charges_e": {"K": 0.79, "Np": 1.7, "Ge": 0.55, "Te": -0.96}, "charges_of_unlike_sites_e": {"Te1": -1.01, "Te2": -0.9}, "mean_basin_volumes_Å3": {"K": 22.6, "Np": 22.5, "Ge": 20.8, "Te": 46.8}}, "ground_state": {"method": "r²SCAN+rVV10", "program": "our DFT code", "energy_above_hull_meV_per_atom": 71, "magnetic_order": "antiferromagnetic"}, "run_times": {"this_property": ["Our DFT code, r²SCAN+rVV10 single point with Bader charges (16 atoms, 72 k-points, spin-polarised): 72 s on 16 vCPUs (Intel Xeon)."]}}